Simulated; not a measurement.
{"formula": "SrAgSi3", "space_group": "I4mm", "property": "relaxed structure and formation energy", "method": {"name": "r²SCAN", "program": "dft", "known_error": "On alloys and other crystals with few anions or none in our tests, it missed measured formation enthalpies by 0.05 eV per atom and volumes by 1.5% on average. Its competing phases and elements may have used any of our builds. Put on one zero, their energies agreed within 0.13 meV per atom in nine of ten, but about one magnetic run in fifty ended in another state."}, "notes": ["A learned potential took the relaxation's first steps, and DFT finished it. No distortion of lower symmetry was looked for, except any that an order of spins or orbitals brings, so the crystal may be unstable against one.", "The hull is built from a list of measured and predicted phases of these elements, in the same method. Most of those were relaxed by a learned potential and then loosely by DFT, which in a few left the potential's cell as it was.", "In our tests the cohesive energies of 22 transition metals missed by 0.4 eV per atom on average, and a compound carries its elements' errors in proportion.", "The states at the Fermi level are averaged over about 0.1 eV.", "A label such as Si1 counts that element's sites, in the structure's order.", "The formation energy is relative to fcc Sr (ferromagnetic in r²SCAN, unlike the real metal; the moments lower that metal by about 8 meV per Sr atom), fcc Ag and diamond Si.", "Our list of phases has no other structure of this formula, so none was compared."], "values": {"formation_energy_eV_per_atom": -0.182, "energy_above_hull_meV_per_atom": 137, "cohesive_energy_eV_per_atom": 3.92, "band_gap_eV": 0.0, "states_at_fermi_level_per_eV_per_atom": 0.23, "unenhanced_sommerfeld_coefficient_mJ_per_K2_per_mol_of_atoms": 0.53, "density_g_per_cm3": 4.7, "volume_Å3_per_atom": 19.75, "magnetic_order": "none", "dimensions_of_bonding": 3, "is_polar": true, "nearest_neighbours_Å": {"Si–Si": 2.51, "Ag–Si": 2.56, "Sr–Si": 3.32}, "neighbours": {"Sr": "12 Si (4 at 3.32, 4 at 3.36 and 4 at 3.42 Å) and 4 Ag at 3.37 Å [1 more Si at 3.82 Å]", "Ag": "5 Si (1 at 2.56 and 4 at 2.57 Å) and 4 Sr at 3.37 Å", "Si1": "4 Si at 2.51 Å, 1 Ag at 2.56 Å and 4 Sr at 3.36 Å [1 more Sr at 3.82 Å]", "Si2": "2 Si at 2.51 Å, 2 Ag at 2.57 Å and 4 Sr (2 at 3.32 and 2 at 3.42 Å) [4 more Si at 3.11 Å]"}, "lowest_mixture_of_other_formulas": [{"formula": "Sr2AgSi3", "space_group": "Fmmm", "share_of_atoms": 0.6, "formation_energy_eV_per_atom": -0.532, "structure_is_by_analogy": true}, {"formula": "Si", "share_of_atoms": 0.3}, {"formula": "Ag", "share_of_atoms": 0.1}], "energy_above_that_mixture_meV_per_atom": 137}, "structure": {"cell": {"a": 4.402, "c": 10.191}, "sites": [["Sr", "2a", 0, 0, 0], ["Ag", "2a", 0, 0, 0.3735], ["Si", "2a", 0, 0, 0.6249], ["Si", "4b", 0, 0.5, 0.2433]], "relaxed_in": "r²SCAN", "before_relaxation": {"source": "a guess, made by putting other elements into a known structure and scaling its cell", "space_group": "I4mm", "cell": {"a": 4.471, "c": 10.007}, "sites": [["Sr", "2a", 0, 0, 0], ["Ag", "2a", 0, 0, 0.3658], ["Si", "2a", 0, 0, 0.6205], ["Si", "4b", 0, 0.5, 0.2432]]}}, "notes_on_the_results": {"notes": ["The relaxed crystal is itself among the listed phases, one built by analogy.", "No moments survive from a start with parallel spins. The first, coarse run had moments, which died in the relaxation."]}, "run_times": {"relaxation_and_ground_state": ["The learned potential PET-MAD, first guess at the structure, which DFT may not use (5 atoms): 16 s on 4 vCPUs (AMD EPYC).", "r²SCAN single point, 4 runs (5 atoms): from 5 s (400 k-points, light settings) to 16 s (864 k-points) on 4 vCPUs (Intel Xeon), summing to 40 s.", "r²SCAN relaxation, 3 runs (5 atoms): from 19 s (864 k-points, 5 steps) to 44 s (400 k-points, spin-polarised, 6 steps) on 4 vCPUs (Intel Xeon), summing to 1.7 min.", "r²SCAN single point with band energies (5 atoms, 512 k-points, bands at 199 k-points): 34 s on 4 vCPUs (Intel Xeon).", "Together these used 13 vCPU-minutes."]}}